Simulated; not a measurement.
{"formula": "La2MgPt3Si4", "space_group": "P-4m2", "property": "optical response and colour of a metal", "method": {"name": "r²SCAN", "program": "dft", "known_error": "In our tests on 21 metals, its reflectance near 633 nm missed the measured one by 4 percentage points in the median, but by 19 to 28 in copper, TiN and AuAl₂, and in an earlier test by 38 in VN."}, "notes": ["The spectrum is that of independent particles, without local fields or spin–orbit coupling. The free electrons' damping isn't calculated, but taken as 0.1 eV. The transitions between bands are smeared by 0.1 eV, and their lifetimes, which would smooth peaks and dips, are left out.", "A reflectance is a flat surface's at normal incidence, and the colour is that of its mirror reflection in daylight. They and ε are means over polarisations. The film is free-standing and has that mean ε, and the sunlight is AM1.5G. The sphere is far smaller than the wavelength, and a value for a range is a mean over photon energy.", "r²SCAN misplaces the f levels of La, so the transitions from or to them are unreliable.", "The lowest plasmon is taken as the first energy at which ε₁ rises through zero with an ε₂ under 2, or under 5 if that zero is sharp. The strongest peak of energy loss can lie far higher. Over 8 eV ε₁ often grazes zero, so the plasmon can be many eV wide, and another zero could have counted. Its energy hasn't been tested against measurement."], "values": {"unscreened_plasma_energy_of_free_electrons_eV": 4.51, "least_unscreened_plasma_energy_over_polarisations_eV": 2.74, "polarisation_of_plasmon_and_onset": "across c", "lowest_plasmon_eV": 15.82, "interband_onset_eV": null, "reflectance_percent": {"450 nm": 42, "550 nm": 45, "633 nm": 44, "650 nm": 43}, "permittivity_at_633_nm": {"ε1": 3.2, "ε2": 14}, "interband_ε2": {"0.5 eV": 51, "0.75 eV": 26, "1 eV": 19, "1.25 eV": 16, "1.5 eV": 14, "2 eV": 14, "3 eV": 11, "5 eV": 8.2}, "colour_CIELAB": {"L*": 72, "a*": -1, "b*": 2, "C*": 2}, "sunlight_absorbed_by_an_opaque_piece_percent": 47, "daylight_through_a_10_nm_film_percent": 32, "width_of_hyperbolic_range_eV": 0.0, "absorption_of_a_small_sphere_in_water_um2_per_um3": {"400 to 700 nm": 17, "700 to 1350 nm": 8.8}, "mean_interband_ε2_from_800_to_2500_nm": 22}, "structure": {"cell": {"a": 4.277, "c": 10.295}, "sites": [["La", "2g", 0, 0.5, 0.2592], ["Mg", "1a", 0, 0, 0], ["Pt", "1b", 0.5, 0.5, 0], ["Pt", "2g", 0, 0.5, 0.6145], ["Si", "1c", 0.5, 0.5, 0.5], ["Si", "1d", 0, 0, 0.5], ["Si", "2g", 0, 0.5, 0.8544]], "relaxed_in": "r²SCAN", "starting_structure": "a calculated one from the Alexandria database"}, "ground_state": {"method": "r²SCAN", "program": "dft", "energy_above_hull_meV_per_atom": 1, "magnetic_order": "none"}, "notes_on_the_results": {"notes": ["The free electrons' plasma energy is 4.51 eV (5.2 across c and 2.7 along c). The plasmon is given for light polarised across c, where the crystal conducts best. That polarisation's ε₁ first rises through zero at 1.71 eV, but with an ε₂ of 12 that is too damped to count as a plasmon. The lowest zero that is sharp, or has little loss, is the plasmon at 15.82 eV.", "For light polarised across c, the ε₂ of the transitions between bands is already over 1 at 0.3 eV, the lowest energy that is looked at, so no onset is given. A clear window, in which it stays under 1 just above the plasmon, is looked for only where the plasmon lies under 5 eV.", "The absorption of a small sphere of it in water has no strong, clear peak between 0.5 and 5 eV, but rises to 54 μm² per μm³ by 5 eV. The sphere's plasmon needs ε₁ near −3.5 and a small ε₂.", "From 5.58 eV to 7.09 eV, ε₁ is negative for one polarisation and positive for another, and that is the widest of several such stretches. But to count as hyperbolic it has to be larger in size than ε₂ in both, and no such range is 0.05 eV wide. Within that stretch it comes nearest at 6.32 eV, where ε is 1.0 + 6.6i across c and −1.7 + 7.2i along c."]}, "run_times": {"this_property": ["r²SCAN single point with independent-particle optics (10 atoms, 294 k-points, 94 empty bands, k·p interpolation between the k-points): 33 min on 4 vCPUs (AMD EPYC)."]}}